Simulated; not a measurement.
{"formula": "Sr2GeO4", "space_group": "Ama2", "property": "lattice thermal conductivity", "of": {"temperature_K": 600}, "method": {"name": "the phonons' Boltzmann equation with three-phonon, four-phonon and isotope scattering, and wave-like tunnelling between branches, on forces from r²SCAN", "program": "The DFT code, phono3py 4.13 and FourPhonon 1.3, with our own scripts for the force constants", "known_error": "In our tests near 300 K, some in PBEsol, crystals that were too anharmonic for this method or had imaginary modes came out at 0.3 to 4 times the measured value."}, "notes": ["The crystal is taken as perfectly ordered, and any mixing of its elements on one kind of site, as in a solid solution, would usually lower the conductivity, and greatly if their masses differ widely.", "An element's sites are numbered in the order in which the structure lists them.", "Wavevectors q are in the reciprocal axes of the conventional cell. After ≡ comes the shortest equivalent one.", "The remaining notes are on the crystal's structure and ground state.", "The gap in r²SCAN is typically 20 to 30% too narrow, by our tests."], "caution": "Some of these results are doubtful; see the notes after them.", "structure": {"cell": {"a": 7.916, "b": 9.329, "c": 5.881}, "sites": [["Sr", "4a", 0, 0, 0], ["Sr", "4b", 0.25, 0.1704, 0.4978], ["Ge", "4b", 0.25, 0.3047, 0.0073], ["O", "4b", 0.25, 0.1306, 0.8932], ["O", "4b", 0.25, 0.4311, 0.7821], ["O", "8c", 0.0717, 0.3143, 0.1867]], "relaxed_in": "r²SCAN", "starting_structure": "a calculated one from the Open Quantum Materials Database"}, "values": {"conductivity_W_per_m_K": null}, "ground_state": {"method": "r²SCAN", "program": "dft", "energy_above_hull_meV_per_atom": 58, "magnetic_order": "none"}, "notes_on_the_results": {"notes": ["The conductivity isn't settled, since at 600 K the calculated widths of its phonons are on average 17.7% of their frequencies, counting none as over 100%, and we trust this perturbation theory only up to 8%. Without four-phonon scattering, whose calculated rates are unsure once they are so high, the mean width would be 11.6%. The fitted force constants give no imaginary phonon.", "The solution itself came to 0.82 W/(m K), as a mean over directions. That and the figures below may be far off, and count as no values. In our tests, crystals that were too anharmonic mostly came out at 0.4 to 0.9 times their measured conductivities, but CuI at 4 times. The force constants were fitted to the forces in 100 randomly displaced supercells, with Born charges found by perturbation theory with r²SCAN.", "By direction, the solution came to 0.82 W/(m K) in the plane of a and b, and 0.83 along c.", "The heat capacity is 2.50 MJ/(m³ K). In displacements as large as classical thermal motion's, the cubic forces are 24% of the harmonic ones. The strongest bonds set that figure, which says little of a loosely held atom. Over all the modes, most of which carry little heat, the phonons' widths are on average 17.7% of their frequencies, and would be 11.6% without four-phonon scattering. Four-phonon collisions make 28% of the scattering of those that carry the heat.", "Half of the heat is carried by phonons below 47 cm⁻¹, and nine tenths below 373, in a spectrum that reaches 766 and whose widest gap runs from 498 to 676. Half is carried by free paths of over 2.8 nm, in modes that hold 0.46% of the heat capacity. Half is carried by phonons that are faster than 2.5 km/s, and half by those that live longer than 0.87 ps. These medians follow whichever modes still carry the heat, so more scattering can raise them.", "By frequency, in steps of 50 cm⁻¹ from zero, the shares of the heat are 52, 18, 7, 4, 4, 2, 1, 3, 2 and 4%, with 3% above 500. By branch, counted from the lowest at each wavevector, the first 6 carry 20, 25, 18, 3, 2 and 2%, and the other 36 together 30%.", "These are the 8 modes with the largest shares of the heat on this mesh of 630 wavevectors, each with its number of equivalent wavevectors, its frequency, speed and lifetime, and their joint share: branch 2 at q = (1/7, 0, 0), ×2, 20 cm⁻¹, 3.2 km/s, 16 ps, 5.6%; branch 3 at q = (0, 0, 1/9), ×2, 37 cm⁻¹, 5.8 km/s, 4.0 ps, 4.7%; branch 2 at q = (0, 1/5, 0), ×2, 22 cm⁻¹, 3.0 km/s, 9.7 ps, 3.7%; branch 1 at q = (1/7, 0, 1/9), ×4, 24 cm⁻¹, 2.9 km/s, 5.5 ps, 2.8%; branch 3 at q = (0, 1/5, 0), ×2, 29 cm⁻¹, 4.0 km/s, 3.9 ps, 2.6%; branch 1 at q = (0, 1/5, 0), ×2, 22 cm⁻¹, 3.0 km/s, 5.8 ps, 2.2%; branch 1 at q = (1/7, 0, 0), ×2, 17 cm⁻¹, 2.9 km/s, 7.5 ps, 2.1%; branch 3 at q = (1/7, 1/5, 0), ×4, 47 cm⁻¹, 4.6 km/s, 1.4 ps, 1.9%. The modes nearest Γ also stand for the longer waves that the mesh misses, so their shares, and those of the lowest frequencies, depend on the mesh. The four-phonon rates are sampled at random, so the lifetime and share of a mode that is scattered mostly that way can be far off.", "It would be 20% higher without four-phonon scattering, the same with one isotope of each element, and the same by relaxation times, which treat every collision as resisting the flow. Tunnelling between modes gives 63% of it, or 0.52 W/(m K), which is left out of the shares of the heat above. Our own correction for the longest sound waves, which phono3py's mesh samples poorly, gives 6% of the conductivity. In grains of 100 nm, whose walls scatter every phonon, it is 0.79 W/(m K), or 96% as much. That includes 0.52 W/(m K) of tunnelling, which was calculated again with the walls' scattering added to the modes' widths. Of the heat in those grains, tunnelling aside, half is carried below 51 cm⁻¹ and nine tenths below 381, and the lowest three branches carry 59%. With tunnelling, the conductivity within such a grain is 0.78 W/(m K) along a, 0.79 along b and 0.80 along c. Tunnelling isn't calculated again for the mean values without four-phonon scattering and with one isotope of each element, but is held at 0.52 W/(m K).", "By the fitted force constants, the lowest optical mode at Γ is 72 cm⁻¹, moving the atoms mostly along a, with 85% of its kinetic energy on Sr (82% on Sr2) and 15% on O (14% on O3); and the lowest mode of the waves that double the cell, at the zone-boundary point q = (0, 0, 1) ≡ (0, 1, 0), is 26 cm⁻¹, with 89% of its kinetic energy on Sr (50% on Sr1 and 38% on Sr2) and 11% on O. Under 40 cm⁻¹ the fit can be off by tens of cm⁻¹, and can hide a weak instability. A mode can be low because its atoms are heavy, so these shares needn't show which atom is held most loosely.", "At 600 K its phonons are strongly damped. Heat then also shifts their frequencies, which is left out, and can change the value by a third or more.", "A separate calculation of its harmonic spectrum, by frozen waves, found no imaginary mode at its own wavevectors.", "The remaining notes are on the crystal's structure and ground state.", "The crystal lies 58 meV per atom above another structure of this formula, one from the Materials Project in space group Pna2_1."]}, "run_times": {"this_property": ["Drawing of randomly displaced supercells: 2 s on 4 vCPUs (AMD EPYC).", "r²SCAN single point, 68 runs: from 7 s (70 atoms, 4 k-points) to 16 s (70 atoms, 6 k-points) on 16 vCPUs, summing to 12 min.", "r²SCAN single point, 36 runs: from 16 s (42 atoms, 6 k-points) to 22 s (70 atoms, 3 k-points) on 4 vCPUs (AMD EPYC), summing to 12 min.", "r²SCAN DFPT permittivity and Born charges with their ground state (14 atoms, 48 k-points, further k-points of its own for the field's response): 16 s on 16 vCPUs (AMD EPYC).", "phono3py and FourPhonon, phonon Boltzmann transport with three-phonon scattering and randomly sampled four-phonon processes, after a fit of force constants to given forces (14 atoms, 630 three-phonon q-points): 4.0 min on 16 vCPUs (Intel Xeon).", "Together these used 5.2 vCPU-hours."]}}